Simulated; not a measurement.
{"series": "dissociative adsorption, as the face changes (reaction: AsH₃(g) → AsH₂* + H*; crystal: InP; cover of the other sites: none)", "what_changes": "the face", "about": "These values are gathered from the members' own records, and the series may have further members that aren't given here. A pair of members is compared in the methods that have both. The methods disagree on it if two put it in opposite orders, each by more than any stated margin, and it's otherwise too close to tell if one is within that margin. Signs are counted likewise. A percentage is null where the mean size is within the margin. Agreement between methods doesn't show that they're right.", "quantities": [{"quantity": "the barrier from the lowest earlier minimum on the surface to the saddle, in eV", "methods_and_checks": ["Plane-wave PAW DFT on slabs in the DFT code, with no zero-point terms. A learned potential proposed the structures, r²SCAN+rVV10 converged them, and any other method is a single point on those. This sort of step missed our check against measurements. Against 3 measured activation energies of hydrides' and HCl's sticking on Si(001) and Ge(001), with zero-point terms added and the lowest of our mechanisms for each, r²SCAN+rVV10 was off by 0.33 eV on average (98% of their mean size), and too low in each. On the same structures the error was 0.26 eV (77%) in HSE06-D3(BJ), 0.21 eV (62%) in rev-vdW-DF2, 0.19 eV (57%) in RPBE. An apparent activation energy of sticking is only a rough measure of the saddle's energy from the gas. RPBE has no dispersion term, so can put a state that dispersion binds, as it does a large adsorbed molecule, far too high. The methods' agreement is therefore also counted without it."], "members": [{"member": "(001)-2×4 with mixed dimers, at the two atoms of one dimer (bare In and bare P)", "r²SCAN+rVV10": 0.82, "HSE06-D3(BJ)": 0.9, "rev-vdW-DF2": 0.81, "RPBE": 0.67, "ωB97M-V": 1.12}, {"member": "(111)A-2×2, at two bonded surface atoms (bare In and bare P)", "r²SCAN+rVV10": 0.85, "HSE06-D3(BJ)": 0.88, "rev-vdW-DF2": 0.84, "RPBE": 0.91, "ωB97M-V": 1.19}], "agreement": {"margin": 0.03, "all methods but RPBE": {"on_each_member's_sign": {"agree": 2, "disagree": 0}, "on_each_pair's_order": {"agree": 0, "disagree": 0, "too_close_to_tell": 1}}, "all methods": {"on_each_member's_sign": {"agree": 2, "disagree": 0}, "on_each_pair's_order": {"agree": 0, "disagree": 0, "too_close_to_tell": 1}}, "HSE06-D3(BJ) against r²SCAN+rVV10": {"on_each_member's_sign": {"agree": 2, "disagree": 0}, "on_each_pair's_order": {"agree": 0, "disagree": 0, "too_close_to_tell": 1}, "mean_difference": 0.055, "mean_absolute_difference_as_percent_of_the_mean_size": 6.6, "mean_absolute_difference_in_changes_between_members_as_percent_of_their_mean_size": 166.7}, "rev-vdW-DF2 against r²SCAN+rVV10": {"on_each_member's_sign": {"agree": 2, "disagree": 0}, "on_each_pair's_order": {"agree": 0, "disagree": 0, "too_close_to_tell": 1}, "mean_difference": -0.01, "mean_absolute_difference_as_percent_of_the_mean_size": 1.2, "mean_absolute_difference_in_changes_between_members_as_percent_of_their_mean_size": 0.0}, "ωB97M-V against r²SCAN+rVV10": {"on_each_member's_sign": {"agree": 2, "disagree": 0}, "on_each_pair's_order": {"agree": 0, "disagree": 0, "too_close_to_tell": 1}, "mean_difference": 0.32, "mean_absolute_difference_as_percent_of_the_mean_size": 38.3, "mean_absolute_difference_in_changes_between_members_as_percent_of_their_mean_size": 133.3}, "RPBE against r²SCAN+rVV10": {"on_each_member's_sign": {"agree": 2, "disagree": 0}, "on_each_pair's_order": {"agree": 0, "disagree": 0, "too_close_to_tell": 1}, "mean_difference": -0.045, "mean_absolute_difference_as_percent_of_the_mean_size": 12.6, "mean_absolute_difference_in_changes_between_members_as_percent_of_their_mean_size": 700.0}}}, {"quantity": "the largest rise on the whole way from the reactants to the products, any desorption included, in eV", "methods_and_checks": ["Plane-wave PAW DFT on slabs in the DFT code, with no zero-point terms. A learned potential proposed the structures, r²SCAN+rVV10 converged them, and any other method is a single point on those. This sort of step missed our check against measurements. Against 3 measured activation energies of hydrides' and HCl's sticking on Si(001) and Ge(001), with zero-point terms added and the lowest of our mechanisms for each, r²SCAN+rVV10 was off by 0.33 eV on average (98% of their mean size), and too low in each. On the same structures the error was 0.26 eV (77%) in HSE06-D3(BJ), 0.21 eV (62%) in rev-vdW-DF2, 0.19 eV (57%) in RPBE. An apparent activation energy of sticking is only a rough measure of the saddle's energy from the gas. RPBE has no dispersion term, so can put a state that dispersion binds, as it does a large adsorbed molecule, far too high. The methods' agreement is therefore also counted without it."], "members": [{"member": "(001)-2×4 with mixed dimers, at the two atoms of one dimer (bare In and bare P)", "r²SCAN+rVV10": 0.82, "HSE06-D3(BJ)": 0.9, "rev-vdW-DF2": 0.81, "RPBE": 0.67, "ωB97M-V": 1.12}, {"member": "(111)A-2×2, at two bonded surface atoms (bare In and bare P)", "r²SCAN+rVV10": 0.85, "HSE06-D3(BJ)": 0.88, "rev-vdW-DF2": 0.84, "RPBE": 0.91, "ωB97M-V": 1.19}], "agreement": {"margin": 0.03, "all methods but RPBE": {"on_each_member's_sign": {"agree": 2, "disagree": 0}, "on_each_pair's_order": {"agree": 0, "disagree": 0, "too_close_to_tell": 1}}, "all methods": {"on_each_member's_sign": {"agree": 2, "disagree": 0}, "on_each_pair's_order": {"agree": 0, "disagree": 0, "too_close_to_tell": 1}}, "HSE06-D3(BJ) against r²SCAN+rVV10": {"on_each_member's_sign": {"agree": 2, "disagree": 0}, "on_each_pair's_order": {"agree": 0, "disagree": 0, "too_close_to_tell": 1}, "mean_difference": 0.055, "mean_absolute_difference_as_percent_of_the_mean_size": 6.6, "mean_absolute_difference_in_changes_between_members_as_percent_of_their_mean_size": 166.7}, "rev-vdW-DF2 against r²SCAN+rVV10": {"on_each_member's_sign": {"agree": 2, "disagree": 0}, "on_each_pair's_order": {"agree": 0, "disagree": 0, "too_close_to_tell": 1}, "mean_difference": -0.01, "mean_absolute_difference_as_percent_of_the_mean_size": 1.2, "mean_absolute_difference_in_changes_between_members_as_percent_of_their_mean_size": 0.0}, "ωB97M-V against r²SCAN+rVV10": {"on_each_member's_sign": {"agree": 2, "disagree": 0}, "on_each_pair's_order": {"agree": 0, "disagree": 0, "too_close_to_tell": 1}, "mean_difference": 0.32, "mean_absolute_difference_as_percent_of_the_mean_size": 38.3, "mean_absolute_difference_in_changes_between_members_as_percent_of_their_mean_size": 133.3}, "RPBE against r²SCAN+rVV10": {"on_each_member's_sign": {"agree": 2, "disagree": 0}, "on_each_pair's_order": {"agree": 0, "disagree": 0, "too_close_to_tell": 1}, "mean_difference": -0.045, "mean_absolute_difference_as_percent_of_the_mean_size": 12.6, "mean_absolute_difference_in_changes_between_members_as_percent_of_their_mean_size": 700.0}}}, {"quantity": "the saddle's energy from the gas, in eV", "methods_and_checks": ["Plane-wave PAW DFT on slabs in the DFT code, with no zero-point terms. A learned potential proposed the structures, r²SCAN+rVV10 converged them, and any other method is a single point on those. This sort of step missed our check against measurements. Against 3 measured activation energies of hydrides' and HCl's sticking on Si(001) and Ge(001), with zero-point terms added and the lowest of our mechanisms for each, r²SCAN+rVV10 was off by 0.33 eV on average (98% of their mean size), and too low in each. On the same structures the error was 0.26 eV (77%) in HSE06-D3(BJ), 0.21 eV (62%) in rev-vdW-DF2, 0.19 eV (57%) in RPBE. An apparent activation energy of sticking is only a rough measure of the saddle's energy from the gas. RPBE has no dispersion term, so can put a state that dispersion binds, as it does a large adsorbed molecule, far too high. The methods' agreement is therefore also counted without it."], "members": [{"member": "(001)-2×4 with mixed dimers, at the two atoms of one dimer (bare In and bare P)", "r²SCAN+rVV10": 0.31, "HSE06-D3(BJ)": 0.25, "rev-vdW-DF2": 0.41, "RPBE": 0.7, "ωB97M-V": 0.6}, {"member": "(111)A-2×2, at two bonded surface atoms (bare In and bare P)", "r²SCAN+rVV10": 0.47, "HSE06-D3(BJ)": 0.38, "rev-vdW-DF2": 0.54, "RPBE": 0.93, "ωB97M-V": 0.8}], "agreement": {"margin": 0.03, "all methods but RPBE": {"on_each_member's_sign": {"agree": 2, "disagree": 0}, "on_each_pair's_order": {"agree": 1, "disagree": 0}}, "all methods": {"on_each_member's_sign": {"agree": 2, "disagree": 0}, "on_each_pair's_order": {"agree": 1, "disagree": 0}}, "HSE06-D3(BJ) against r²SCAN+rVV10": {"on_each_member's_sign": {"agree": 2, "disagree": 0}, "on_each_pair's_order": {"agree": 1, "disagree": 0}, "mean_difference": -0.075, "mean_absolute_difference_as_percent_of_the_mean_size": 19.2, "mean_absolute_difference_in_changes_between_members_as_percent_of_their_mean_size": 18.7}, "rev-vdW-DF2 against r²SCAN+rVV10": {"on_each_member's_sign": {"agree": 2, "disagree": 0}, "on_each_pair's_order": {"agree": 1, "disagree": 0}, "mean_difference": 0.085, "mean_absolute_difference_as_percent_of_the_mean_size": 21.8, "mean_absolute_difference_in_changes_between_members_as_percent_of_their_mean_size": 18.7}, "ωB97M-V against r²SCAN+rVV10": {"on_each_member's_sign": {"agree": 2, "disagree": 0}, "on_each_pair's_order": {"agree": 1, "disagree": 0}, "mean_difference": 0.31, "mean_absolute_difference_as_percent_of_the_mean_size": 79.5, "mean_absolute_difference_in_changes_between_members_as_percent_of_their_mean_size": 25.0}, "RPBE against r²SCAN+rVV10": {"on_each_member's_sign": {"agree": 2, "disagree": 0}, "on_each_pair's_order": {"agree": 1, "disagree": 0}, "mean_difference": 0.425, "mean_absolute_difference_as_percent_of_the_mean_size": 109.0, "mean_absolute_difference_in_changes_between_members_as_percent_of_their_mean_size": 43.8}}}, {"quantity": "the adsorption energy, in eV", "methods_and_checks": ["Plane-wave PAW DFT on slabs in the DFT code, with no zero-point terms. A learned potential proposed the structures, r²SCAN+rVV10 converged them, and any other method is a single point on those. This sort of step missed our check against measurements. Against 3 measured activation energies of hydrides' and HCl's sticking on Si(001) and Ge(001), with zero-point terms added and the lowest of our mechanisms for each, r²SCAN+rVV10 was off by 0.33 eV on average (98% of their mean size), and too low in each. On the same structures the error was 0.26 eV (77%) in HSE06-D3(BJ), 0.21 eV (62%) in rev-vdW-DF2, 0.19 eV (57%) in RPBE. An apparent activation energy of sticking is only a rough measure of the saddle's energy from the gas. RPBE has no dispersion term, so can put a state that dispersion binds, as it does a large adsorbed molecule, far too high. The methods' agreement is therefore also counted without it."], "members": [{"member": "(001)-2×4 with mixed dimers, at the two atoms of one dimer (bare In and bare P)", "r²SCAN+rVV10": -0.51, "HSE06-D3(BJ)": -0.65, "rev-vdW-DF2": -0.4, "RPBE": 0.03, "ωB97M-V": -0.51}, {"member": "(111)A-2×2, at two bonded surface atoms (bare In and bare P)", "r²SCAN+rVV10": -0.39, "HSE06-D3(BJ)": -0.5, "rev-vdW-DF2": -0.3, "RPBE": 0.03, "ωB97M-V": -0.39}], "agreement": {"margin": 0.03, "all methods but RPBE": {"on_each_member's_sign": {"agree": 2, "disagree": 0}, "on_each_pair's_order": {"agree": 1, "disagree": 0}}, "all methods": {"on_each_member's_sign": {"agree": 0, "disagree": 0, "too_close_to_tell": 2}, "on_each_pair's_order": {"agree": 0, "disagree": 0, "too_close_to_tell": 1}}, "HSE06-D3(BJ) against r²SCAN+rVV10": {"on_each_member's_sign": {"agree": 2, "disagree": 0}, "on_each_pair's_order": {"agree": 1, "disagree": 0}, "mean_difference": -0.125, "mean_absolute_difference_as_percent_of_the_mean_size": 27.8, "mean_absolute_difference_in_changes_between_members_as_percent_of_their_mean_size": 25.0}, "rev-vdW-DF2 against r²SCAN+rVV10": {"on_each_member's_sign": {"agree": 2, "disagree": 0}, "on_each_pair's_order": {"agree": 1, "disagree": 0}, "mean_difference": 0.1, "mean_absolute_difference_as_percent_of_the_mean_size": 22.2, "mean_absolute_difference_in_changes_between_members_as_percent_of_their_mean_size": 16.7}, "ωB97M-V against r²SCAN+rVV10": {"on_each_member's_sign": {"agree": 2, "disagree": 0}, "on_each_pair's_order": {"agree": 1, "disagree": 0}, "mean_difference": 0.0, "mean_absolute_difference_as_percent_of_the_mean_size": 0.0, "mean_absolute_difference_in_changes_between_members_as_percent_of_their_mean_size": 0.0}, "RPBE against r²SCAN+rVV10": {"on_each_member's_sign": {"agree": 0, "disagree": 0, "too_close_to_tell": 2}, "on_each_pair's_order": {"agree": 0, "disagree": 0, "too_close_to_tell": 1}, "mean_difference": 0.48, "mean_absolute_difference_as_percent_of_the_mean_size": 106.7, "mean_absolute_difference_in_changes_between_members_as_percent_of_their_mean_size": 100.0}}}, {"quantity": "the reaction energy, in eV", "methods_and_checks": ["Plane-wave PAW DFT on slabs in the DFT code, with no zero-point terms. A learned potential proposed the structures, r²SCAN+rVV10 converged them, and any other method is a single point on those. This sort of step missed our check against measurements. Against 3 measured activation energies of hydrides' and HCl's sticking on Si(001) and Ge(001), with zero-point terms added and the lowest of our mechanisms for each, r²SCAN+rVV10 was off by 0.33 eV on average (98% of their mean size), and too low in each. On the same structures the error was 0.26 eV (77%) in HSE06-D3(BJ), 0.21 eV (62%) in rev-vdW-DF2, 0.19 eV (57%) in RPBE. An apparent activation energy of sticking is only a rough measure of the saddle's energy from the gas. RPBE has no dispersion term, so can put a state that dispersion binds, as it does a large adsorbed molecule, far too high. The methods' agreement is therefore also counted without it."], "members": [{"member": "(001)-2×4 with mixed dimers, at the two atoms of one dimer (bare In and bare P)", "r²SCAN+rVV10": -1.05, "HSE06-D3(BJ)": -1.15, "rev-vdW-DF2": -0.91, "RPBE": -0.69, "ωB97M-V": -1.07}, {"member": "(111)A-2×2, at two bonded surface atoms (bare In and bare P)", "r²SCAN+rVV10": -0.86, "HSE06-D3(BJ)": -1.0, "rev-vdW-DF2": -0.7, "RPBE": -0.45, "ωB97M-V": -0.86}], "agreement": {"margin": 0.03, "all methods but RPBE": {"on_each_member's_sign": {"agree": 2, "disagree": 0}, "on_each_pair's_order": {"agree": 1, "disagree": 0}}, "all methods": {"on_each_member's_sign": {"agree": 2, "disagree": 0}, "on_each_pair's_order": {"agree": 1, "disagree": 0}}, "HSE06-D3(BJ) against r²SCAN+rVV10": {"on_each_member's_sign": {"agree": 2, "disagree": 0}, "on_each_pair's_order": {"agree": 1, "disagree": 0}, "mean_difference": -0.12, "mean_absolute_difference_as_percent_of_the_mean_size": 12.6, "mean_absolute_difference_in_changes_between_members_as_percent_of_their_mean_size": 21.1}, "rev-vdW-DF2 against r²SCAN+rVV10": {"on_each_member's_sign": {"agree": 2, "disagree": 0}, "on_each_pair's_order": {"agree": 1, "disagree": 0}, "mean_difference": 0.15, "mean_absolute_difference_as_percent_of_the_mean_size": 15.7, "mean_absolute_difference_in_changes_between_members_as_percent_of_their_mean_size": 10.5}, "ωB97M-V against r²SCAN+rVV10": {"on_each_member's_sign": {"agree": 2, "disagree": 0}, "on_each_pair's_order": {"agree": 1, "disagree": 0}, "mean_difference": -0.01, "mean_absolute_difference_as_percent_of_the_mean_size": 1.0, "mean_absolute_difference_in_changes_between_members_as_percent_of_their_mean_size": 10.5}, "RPBE against r²SCAN+rVV10": {"on_each_member's_sign": {"agree": 2, "disagree": 0}, "on_each_pair's_order": {"agree": 1, "disagree": 0}, "mean_difference": 0.385, "mean_absolute_difference_as_percent_of_the_mean_size": 40.3, "mean_absolute_difference_in_changes_between_members_as_percent_of_their_mean_size": 26.3}}}]}